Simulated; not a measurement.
{"formula": "Cs2S3", "space_group": "Cmc2_1", "property": "infrared spectrum", "method": {"name": "r²SCAN+rVV10, from the harmonic vibrations at Γ and the Born charges, with the response to a field in r²SCAN", "program": "dft", "known_error": "In our tests of r²SCAN on 200 measured infrared and Raman lines of 41 crystals, half of the frequencies were within 1.6% and nine in ten within 7%, soft ones worst, but no intensity was compared with a measurement."}, "notes": ["By symmetry, the optical modes are 6A2, seen in Raman spectra alone; and 8A1 + 5B1 + 8B2, seen in both Raman and infrared spectra.", "Only a few kinds of bond are examined in naming a mode's motion, so it may also stretch others.", "The lines are at their harmonic, transverse frequencies. Stability away from Γ wasn't calculated. Intensities are areas, averaged over directions and for a mole of the formula as it's written. A relative one has the largest as 100, and is null where symmetry forbids the line. Brackets give the direction of the field that is absorbed. Only the main shares of the kinetic energy are given.", "The remaining notes are on the crystal's structure and ground state.", "The gap in r²SCAN+rVV10 is typically 20 to 30% too narrow, by our tests."], "structure": {"cell": {"a": 7.619, "b": 11.006, "c": 7.957}, "sites": [["Cs", "4a", 0, 0.0704, 0], ["Cs", "4a", 0, 0.3983, 0.7738], ["S", "4a", 0, 0.2938, 0.3053], ["S", "8b", 0.2204, 0.3346, 0.1599]], "relaxed_in": "r²SCAN+rVV10", "starting_structure": "a measured one from the Crystallography Open Database"}, "values": {"infrared_active_lines": 21, "strongest_line_cm-1": 448, "its_intensity_km_per_mol": 216, "total_intensity_km_per_mol": 519, "highest_polar_longitudinal_frequency_cm-1": 466, "lines": [{"frequency_cm-1": 30, "symmetry": "B1 (∥ a)", "relative_intensity": 1, "raman_active": true, "kinetic_energy": "Cs 72%, S 28%"}, {"frequency_cm-1": 32, "symmetry": "A2", "relative_intensity": null, "raman_active": true, "kinetic_energy": "Cs 79%, S 21%"}, {"frequency_cm-1": 34, "symmetry": "A1 (∥ c)", "relative_intensity": 0, "raman_active": true, "kinetic_energy": "Cs 78%, S 22%"}, {"frequency_cm-1": 44, "symmetry": "A2", "relative_intensity": null, "raman_active": true, "kinetic_energy": "Cs 90%"}, {"frequency_cm-1": 58, "symmetry": "A1 (∥ c)", "relative_intensity": 0, "raman_active": true, "kinetic_energy": "Cs 100%"}, {"frequency_cm-1": 60, "symmetry": "B2 (∥ b)", "relative_intensity": 0, "raman_active": true, "kinetic_energy": "Cs 97%"}, {"frequency_cm-1": 64, "symmetry": "A1 (∥ c)", "relative_intensity": 0, "raman_active": true, "kinetic_energy": "Cs 90%"}, {"frequency_cm-1": 67, "symmetry": "B2 (∥ b)", "relative_intensity": 3, "raman_active": true, "kinetic_energy": "Cs 91%"}, {"frequency_cm-1": 67, "symmetry": "B1 (∥ a)", "relative_intensity": 19, "raman_active": true, "kinetic_energy": "S 68%, Cs 32%"}, {"frequency_cm-1": 68, "symmetry": "B2 (∥ b)", "relative_intensity": 0, "raman_active": true, "kinetic_energy": "Cs 97%"}, {"frequency_cm-1": 72, "symmetry": "A2", "relative_intensity": null, "raman_active": true, "kinetic_energy": "S 82%, Cs 18%", "motion": "shifts S₃ groups"}, {"frequency_cm-1": 98, "symmetry": "A1 (∥ c)", "relative_intensity": 33, "raman_active": true, "kinetic_energy": "S 72%, Cs 28%", "motion": "shifts S₃ groups"}, {"frequency_cm-1": 107, "symmetry": "B2 (∥ b)", "relative_intensity": 0, "raman_active": true, "kinetic_energy": "S 91%", "motion": "shifts S₃ groups"}, {"frequency_cm-1": 117, "symmetry": "A2", "relative_intensity": null, "raman_active": true, "kinetic_energy": "S 94%", "motion": "turns S₃ groups"}, {"frequency_cm-1": 118, "symmetry": "B1 (∥ a)", "relative_intensity": 5, "raman_active": true, "kinetic_energy": "S 91%", "motion": "turns S₃ groups"}, {"frequency_cm-1": 132, "symmetry": "A1 (∥ c)", "relative_intensity": 2, "raman_active": true, "kinetic_energy": "S 70%, Cs 30%", "motion": "shifts S₃ groups"}, {"frequency_cm-1": 133, "symmetry": "B2 (∥ b)", "relative_intensity": 51, "raman_active": true, "kinetic_energy": "S 70%, Cs 30%", "motion": "shifts S₃ groups"}, {"frequency_cm-1": 142, "symmetry": "A2", "relative_intensity": null, "raman_active": true, "kinetic_energy": "S 93%", "motion": "turns S₃ groups"}, {"frequency_cm-1": 145, "symmetry": "B1 (∥ a)", "relative_intensity": 13, "raman_active": true, "kinetic_energy": "S 86%", "motion": "turns S₃ groups"}, {"frequency_cm-1": 165, "symmetry": "A1 (∥ c)", "relative_intensity": 0, "raman_active": true, "kinetic_energy": "S 99%", "motion": "turns S₃ groups"}, {"frequency_cm-1": 177, "symmetry": "B2 (∥ b)", "relative_intensity": 0, "raman_active": true, "kinetic_energy": "S 98%", "motion": "turns S₃ groups"}, {"frequency_cm-1": 236, "symmetry": "B2 (∥ b)", "relative_intensity": 1, "raman_active": true, "kinetic_energy": "S 99%", "motion": "bends S₃ groups"}, {"frequency_cm-1": 237, "symmetry": "A1 (∥ c)", "relative_intensity": 3, "raman_active": true, "kinetic_energy": "S 99%", "motion": "bends S₃ groups"}, {"frequency_cm-1": 448, "symmetry": "B1 (∥ a)", "relative_intensity": 100, "raman_active": true, "kinetic_energy": "S 100%", "motion": "stretches S–S antisymmetrically"}, {"frequency_cm-1": 450, "symmetry": "A2", "relative_intensity": null, "raman_active": true, "kinetic_energy": "S 100%", "motion": "stretches S–S antisymmetrically"}, {"frequency_cm-1": 462, "symmetry": "B2 (∥ b)", "relative_intensity": 2, "raman_active": true, "kinetic_energy": "S 100%", "motion": "stretches S–S symmetrically"}, {"frequency_cm-1": 465, "symmetry": "A1 (∥ c)", "relative_intensity": 6, "raman_active": true, "kinetic_energy": "S 100%", "motion": "stretches S–S symmetrically"}]}, "ground_state": {"method": "r²SCAN+rVV10", "program": "dft", "energy_above_hull_meV_per_atom": 0, "magnetic_order": "none"}, "notes_on_the_results": {"notes": ["The Born charges, as means over directions and each element's atoms, are 1.29 for Cs and −0.86 for S. A line's dipole needn't follow from the mean Born charges, since their principal values run from −1.96 to 1.31 for S."]}, "run_times": {"this_property": ["r²SCAN+rVV10 finite-difference Γ-point phonons with their ground state (10 atoms, 48 k-points): 1.7 min on 4 vCPUs (AMD EPYC 9R45).", "r²SCAN DFPT permittivity and Born charges with their ground state (10 atoms, 48 k-points, further k-points of its own for the field's response): 23 s on 16 vCPUs (AMD EPYC).", "Together these used 13 vCPU-minutes."]}}